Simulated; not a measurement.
{"formula": "MoSeS", "space_group": "P-6m2", "property": "phonon spectrum", "method": {"name": "harmonic phonons by finite displacements in r²SCAN+rVV10", "program": "The DFT code for the forces and phonopy 4.13 for the interpolation, with our own scripts for the force constants and sums", "known_error": "In our tests of r²SCAN on insulators without moments, the highest optical frequency at Γ, without any longitudinal shift, was typically 1.3% from the measured one (91 crystals) and the entropy at 298 K 1.2% (62), with nine in ten within about 6 and 4%, but one soft polar mode was 30% too low."}, "notes": ["The force constants are from frozen waves at 8 distinct wavevectors, on a superlattice that is at least 12 Å across.", "The LO–TO splitting is from Born charges and ε∞ found by perturbation theory with r²SCAN.", "The sums over the modes are given whether or not the crystal survives to each temperature, and leave out anharmonicity and thermal expansion.", "An instability between the calculated wavevectors could be missed, as could a weak one to a uniform strain.", "The Debye temperature is that of a Debye spectrum with the same mean frequency, and can lie far from the usual one, which rests on the sound waves.", "The dispersion's lines are in the reciprocal axes of the conventional cell, and run from Γ up to the wave that doubles the primitive cell. A point with * is interpolated, which is least sure for the lowest branches, and can make a real mode imaginary. At ζ = 0 the longitudinal modes have their shift for that direction."], "caution": "Some of these results are doubtful; see the notes after them.", "values": {"has_imaginary_modes": false, "highest_frequency_cm-1": 461, "optical_frequencies_at_gamma_cm-1": [28, 28, 49, 171, 171, 247, 279, 279, 292, 292, 360, 372, 372, 409, 460], "frequencies_at_zone_boundary_cm-1": {"A": [17, 17, 22, 22, 31, 38, 171, 171, 247, 279, 279, 292, 292, 360, 372, 372, 409, 461], "M": [116, 145, 153, 163, 171, 190, 213, 228, 232, 291, 297, 306, 307, 323, 348, 350, 373, 400], "L": [116, 146, 153, 163, 170, 190, 213, 229, 232, 291, 297, 306, 307, 323, 348, 350, 373, 400]}, "dispersion_cm-1": {"(ζ, 0, 0)": {"ζ = 0": [0, 0, 0, 28, 28, 49, 171, 171, 247, 279, 279, 292, 295, 360, 372, 373, 409, 460], "ζ = 1/8*": [34, 51, 53, 63, 80, 96, 175, 185, 240, 282, 292, 294, 298, 352, 366, 370, 407, 446], "ζ = 1/4": [77, 88, 96, 109, 139, 171, 182, 207, 227, 288, 294, 303, 316, 334, 352, 363, 405, 412], "ζ = 3/8*": [109, 122, 142, 147, 162, 188, 216, 216, 226, 292, 295, 305, 314, 327, 346, 354, 380, 401], "ζ = 1/2": [116, 145, 153, 163, 171, 190, 213, 228, 232, 291, 297, 306, 307, 323, 348, 350, 373, 400]}, "(ζ, ζ, 0)": {"ζ = 0": [0, 0, 0, 28, 28, 49, 171, 171, 247, 279, 279, 292, 295, 360, 372, 373, 409, 460], "ζ = 1/6*": [89, 109, 111, 134, 142, 181, 188, 210, 223, 294, 295, 304, 321, 327, 346, 364, 399, 402], "ζ = 1/4": [133, 138, 152, 163, 179, 203, 212, 213, 220, 289, 306, 310, 310, 325, 337, 358, 364, 393], "ζ = 1/3*": [131, 150, 171, 180, 183, 204, 215, 216, 231, 285, 299, 311, 314, 329, 331, 351, 359, 388], "ζ = 1/2": [116, 145, 153, 163, 171, 190, 213, 228, 232, 291, 297, 306, 307, 323, 348, 350, 373, 400]}, "(0, 0, ζ)": {"ζ = 0": [0, 0, 0, 28, 28, 49, 171, 171, 247, 279, 279, 292, 292, 360, 372, 372, 409, 461], "ζ = 1/8*": [5, 5, 9, 28, 28, 48, 171, 171, 247, 279, 279, 292, 292, 360, 372, 372, 409, 461], "ζ = 1/4*": [10, 10, 18, 26, 26, 46, 171, 171, 247, 279, 279, 292, 292, 360, 372, 372, 409, 461], "ζ = 3/8*": [15, 15, 24, 24, 26, 42, 171, 171, 247, 279, 279, 292, 292, 360, 372, 372, 409, 461], "ζ = 1/2": [17, 17, 22, 22, 31, 38, 171, 171, 247, 279, 279, 292, 292, 360, 372, 372, 409, 461]}}, "density_of_states": {"bin_width_cm-1": 25, "percent_of_modes": [0, 1, 2, 3, 5, 8, 8, 7, 11, 3, 0, 10, 14, 8, 10, 4, 4, 1, 0]}, "mean_frequency_cm-1": 248, "mean_frequency_by_element_cm-1": {"Mo": 239, "Se": 195, "S": 311}, "debye_temperature_of_the_mean_frequency_K": 477, "widest_gap_cm-1": 32, "branch_groups": [{"branches": 9, "range_cm-1": [0, 247], "kinetic_energy_percent": {"Se": 55, "Mo": 33, "S": 12}}, {"branches": 9, "range_cm-1": [279, 461], "kinetic_energy_percent": {"S": 55, "Mo": 34, "Se": 11}}], "zero_point_energy_meV_per_atom": 46.2, "vibrational_free_energy_meV_per_atom": {"50 K": 46, "100 K": 44, "200 K": 32, "298 K": 11, "600 K": -94, "1000 K": -292}, "vibrational_entropy_J_per_K_mol_atoms": {"50 K": 1.6, "100 K": 6.2, "200 K": 16.5, "298 K": 24.7, "600 K": 40.9, "1000 K": 53.4}, "isochoric_heat_capacity_J_per_K_mol_atoms": {"50 K": 3.5, "100 K": 10.5, "200 K": 18.9, "298 K": 21.9, "600 K": 24.1, "1000 K": 24.6}, "isochoric_specific_heat_at_298_K_J_per_g_K": 0.317, "mean_on_site_force_constant_N_per_m": {"Mo": 383, "Se": 199, "S": 197}, "rms_displacement_along_one_axis_at_298_K_Å": {"Mo": 0.066, "Se": 0.074, "S": 0.077}, "rms_displacement_along_one_axis_at_0_K_Å": {"Mo": 0.032, "Se": 0.037, "S": 0.045}, "rms_displacement_by_axis_at_298_K_Å": {"Mo": {"c": 0.076, "perpendicular to c": 0.06}, "Se": {"c": 0.08, "perpendicular to c": 0.071}, "S": {"c": 0.081, "perpendicular to c": 0.075}}}, "measured": ["Measured on MoSSe (Janus 2H-type monolayer, P3m1): highest zone-centre phonon 441 cm⁻¹ (monolayer, 298 K, Raman).", "Measured on MoSSe (Janus 2H-type monolayer, P3m1): highest zone-centre phonon 444 cm⁻¹ (monolayer, 10 K, Raman)."], "structure": {"cell": {"a": 3.237, "c": 12.767}, "sites": [["Mo", "1a", 0, 0, 0], ["Mo", "1d", "1/3", "2/3", 0.5], ["Se", "2g", 0, 0, 0.3683], ["S", "2h", "1/3", "2/3", 0.1203]], "relaxed_in": "r²SCAN+rVV10", "starting_structure": "a calculated one from the Materials Project"}, "ground_state": {"method": "r²SCAN+rVV10", "program": "dft", "energy_above_hull_meV_per_atom": 13, "magnetic_order": "none"}, "notes_on_the_results": {"notes": ["The optical frequencies at Γ are without the shift of the longitudinal modes, which takes none above the highest.", "The zone's boundary is listed only where a wave doubles the cell. The softest mode there has 62% of its kinetic energy on Se and 38% on Mo, and moves the atoms mostly perpendicular to c.", "The displacements are rough, since they rest on long waves that slide layers, chains or molecules past one another.", "The remaining notes are on the crystal's structure and ground state.", "The crystal's relaxation moved far from the starting structure.", "The crystal's relaxation began in space group Amm2 with 6 atoms in the primitive cell, and ended within 0.03 Å of the higher symmetry of space group P-6m2.", "At its size, the gap in r²SCAN+rVV10 is typically 20 to 40% too narrow, by our tests, and can be under half the real one."]}, "run_times": {"this_property": ["r²SCAN+rVV10 single point (6 atoms, 768 k-points): 18 s on 4 vCPUs (AMD EPYC).", "r²SCAN+rVV10 single point, 45 runs: from 18 s (6 atoms, 768 k-points) to 96 s (24 atoms, 192 k-points) on 16 vCPUs (AMD EPYC), summing to 42 min.", "r²SCAN DFPT permittivity and Born charges with their ground state (6 atoms, 200 k-points, further k-points of its own for the field's response): 27 s on 16 vCPUs (AMD EPYC).", "phonopy, phonon spectrum and thermal properties from given force constants (6 atoms): 3 s on 4 vCPUs (AMD EPYC).", "phonopy, phonon density of states from given force constants (6 atoms): 2 s on 4 vCPUs (AMD EPYC).", "phonopy, phonon dispersion from given force constants (6 atoms): 2 s on 4 vCPUs (AMD EPYC).", "Together these used 11 vCPU-hours."]}}